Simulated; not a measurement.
{"formula": "CaNbSi2O7", "space_group": "C2", "property": "band gap", "method": {"name": "HSE06, without phonons or spin–orbit coupling", "program": "dft", "known_error": "In our one test on a magnet of a 4d or 5d metal HSE06's gap was about 2 eV wider than the measured one, and in 44 magnetic insulators of 3d metals it missed by 0.7 eV on average."}, "notes": ["The least direct gap is taken within one spin.", "HSE06's band edges were sought on its k-mesh, at points where the ground state's bands lie at or near their edges, and where its own levels pointed to a narrower gap. So a place that symmetry doesn't fix is usually taken from those bands, and is only rough.", "An atomic sphere holds only a third to three quarters of a 4d or 5d ion's spin.", "Coordinates of k are in the reciprocal axes of the conventional cell.", "The remaining notes are on the crystal's structure and ground state.", "r²SCAN can choose the wrong magnetic order, or give one to a crystal that really has none."], "caution": "The crystal's structure or ground state is in some doubt; see the notes after the results.", "values": {"band_gap_eV": 2.15, "gap_type": "indirect", "valence_top_at": "near k = (0, 0.67, 0.5)", "conduction_bottom_at": "zone-boundary point k = (0, 1, 0)", "least_direct_gap_eV": 2.32, "least_direct_gap_at": "near k = (0.14, 0.48, 0.26)", "sizes_of_the_largest_moments_within_atomic_spheres_μB": {"Nb": 0.48}}, "structure": {"cell": {"a": 6.786, "b": 8.62, "c": 4.635, "beta": 100.37}, "sites": [["Ca", "2a", 0, 0, 0], ["Nb", "2a", 0, 0.6116, 0], ["Si", "4c", 0.2139, 0.2865, 0.4191], ["O", "2b", 0, 0.2257, 0.5], ["O", "4c", 0.126, 0.7954, 0.2796], ["O", "4c", 0.189, 0.4469, 0.2357], ["O", "4c", 0.2271, 0.6457, 0.7896]], "relaxed_in": "r²SCAN", "starting_structure": "a calculated one from the Open Quantum Materials Database"}, "ground_state": {"method": "r²SCAN", "program": "dft", "energy_above_hull_meV_per_atom": 44, "band_gap_eV": 0.77, "magnetic_order": "ferromagnetic", "kind_of_order_is_decided_in_this_method": false}, "notes_on_the_results": {"notes": ["Both edges belong to the majority spin.", "The remaining notes are on the crystal's structure and ground state.", "The magnetic order is undecided, since the lowest states are too close to rank with confidence.", "The gap depends on the order: in r²SCAN and on the same k-points, another state, with opposed spins and no net moment, has a gap that is 0.15 eV wider."]}, "run_times": {"this_property": ["HSE06 single point with band energies (11 atoms, 54 k-points, bands at 6 k-points, spin-polarised): 30 s on 16 vCPUs (AMD EPYC)."]}}